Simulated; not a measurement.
{"formula": "Na2S2O7", "space_group": "P-1", "property": "elastic stiffness", "method": {"name": "r²SCAN, from the stresses under strains of about 1% with the atoms relaxed, at 0 K", "program": "dft", "known_error": "In our tests of r²SCAN on semiconductors and insulators without moments, the bulk modulus was typically 6% from the measured one (167 crystals), and the shear modulus 4%, mostly too high (57)."}, "notes": ["The constants are the independent ones, in Voigt's notation, with x along a and y in the plane of a and b.", "The first three moduli are a polycrystal's, as Hill's means of Reuss's and Voigt's bounds, and they give the sound speeds and the Debye temperature. The hydrostatic bulk modulus is a single crystal's, in the limit of zero pressure. The minimum conductivity is Cahill's estimate of what vibrations alone would carry in the same solid fully disordered, at high temperature, and isn't the crystal's.", "An elastically stable crystal can still have unstable vibrations.", "The remaining notes are on the crystal's structure and ground state.", "The gap in r²SCAN is typically 20 to 30% too narrow, by our tests."], "structure": {"cell": {"a": 6.751, "b": 6.818, "c": 6.861, "alpha": 83.57, "beta": 62.97, "gamma": 83.66}, "sites": [["Na", "2i", 0.1184, 0.1655, 0.255], ["Na", "2i", 0.2712, 0.3616, 0.6749], ["S", "2i", 0.2336, 0.6596, 0.2501], ["S", "2i", 0.3581, 0.8587, 0.8134], ["O", "2i", 0.0845, 0.8291, 0.35], ["O", "2i", 0.1161, 0.5101, 0.2172], ["O", "2i", 0.2061, 0.74, 0.7912], ["O", "2i", 0.2645, 0.0526, 0.8917], ["O", "2i", 0.3777, 0.5842, 0.3492], ["O", "2i", 0.4159, 0.739, 0.0096], ["O", "2i", 0.4183, 0.1437, 0.3639]], "relaxed_in": "r²SCAN", "starting_structure": "a measured one from the Crystallography Open Database"}, "values": {"bulk_modulus_GPa": 32.3, "shear_modulus_GPa": 17.6, "young_modulus_GPa": 44.6, "poisson_ratio": 0.27, "elastically_stable": true, "elastic_constants_GPa": {"C11": 76.1, "C12": 20.3, "C13": 12.6, "C22": 65.9, "C23": 17.0, "C33": 59.1, "C44": 19.6, "C55": 12.4, "C66": 16.8, "C14": 2.6, "C15": 1.9, "C16": 0.2, "C24": -8.4, "C25": -0.6, "C26": -3.0, "C34": -6.4, "C35": 3.4, "C36": -5.9, "C45": -6.3, "C46": 0.0, "C56": 2.3}, "density_g_per_cm3": 2.64, "hydrostatic_bulk_modulus_GPa": 31.1, "bulk_modulus_bounds_GPa": [31.1, 33.4], "shear_modulus_bounds_GPa": [15.3, 19.8], "universal_anisotropy_index": 1.5, "bulk_over_shear_modulus": 1.84, "young_moduli_along_x_y_z_GPa": [65.7, 52.4, 50.4], "linear_compressibilities_along_x_y_z_per_TPa": [7.86, 10.4, 13.9], "longitudinal_sound_speed_km_per_s": 4.59, "transverse_sound_speed_km_per_s": 2.58, "mean_sound_speed_km_per_s": 2.87, "debye_temperature_K": 366, "minimum_lattice_thermal_conductivity_W_per_m_K": 1.0}, "measured": ["Measured: density 2.66 g/cm³ (298 K).", "Measured: density 2.658 g/cm³."], "ground_state": {"method": "r²SCAN", "program": "dft", "energy_above_hull_meV_per_atom": 0, "magnetic_order": "none"}, "run_times": {"this_property": ["r²SCAN relaxation in a fixed cell for the elastic constants, 13 runs (22 atoms, 80 k-points): from 16 s (2 steps) to 35 s (7 steps) on 16 vCPUs, summing to 5.5 min."]}}